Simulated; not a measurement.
{"formula": "Mn(H2PO4)2·2H2O", "space_group": "P2_1/c", "property": "refractive index and optical absorption", "method": {"name": "r²SCAN+U+rVV10 by independent particles, moved to HSE06's gap, without excitons, local fields, phonons or spin–orbit coupling", "program": "dft", "known_error": "We have no test on magnets, and in our tests on 54 other crystals with direct gaps over 1.2 eV, it missed the refractive index measured below the gap by 3% on average."}, "notes": ["In a magnet one shift for all transitions is crude, and those within an ion's own shell, which colour many such crystals, are missing. Local fields would lower the index and the absorption most for light polarised perpendicular to its layers. In our tests on four layered semiconductors, that index less the one within the layers was 0.2 to 0.6 too high, so a large birefringence may be half the real one, and a small one many times too small or of the wrong sign.", "The onsets share the error of HSE06's gap. We have no test on such salts of divalent manganese, and in our tests on ten ionic halides without moments, to which it gave 4 to 6 eV, HSE06 was 1.1 to 2.6 eV narrower than the measured band gap.", "The remaining notes are on the crystal's structure and ground state.", "In our tests on oxides of divalent Mn or Ni, the gap in r²SCAN with a U was mostly too narrow, by up to 1.8 eV.", "r²SCAN+U+rVV10 can choose the wrong magnetic order, or give one to a crystal that really has none."], "caution": "Some of these results are doubtful; see the notes after them.", "structure": {"cell": {"a": 5.261, "b": 10.183, "c": 8.67, "beta": 124.43}, "sites": [["Mn", "2a", 0, 0, 0], ["H", "4e", 0.1205, 0.2235, 0.5096], ["H", "4e", 0.4485, 0.609, 0.0945], ["H", "4e", 0.3962, 0.0458, 0.7194], ["H", "4e", 0.3849, 0.5772, 0.3223], ["P", "4e", 0.0959, 0.7157, 0.8383], ["O", "4e", 0.0232, 0.169, 0.8571], ["O", "4e", 0.1394, 0.17, 0.614], ["O", "4e", 0.1371, 0.6368, 0.3637], ["O", "4e", 0.4076, 0.6424, 0.9741], ["O", "4e", 0.4917, 0.0363, 0.2198]], "relaxed_in": "r²SCAN+U+rVV10 (U = 1.7 eV on Mn)", "starting_structure": "a measured one from the Crystallography Open Database"}, "values": {"refractive_index_at_long_wavelengths": 1.56, "electronic_permittivity": 2.43, "refractive_index_at_589_nm": 1.57, "refractive_index_at_589_nm_by_polarisation": {"perpendicular to the bc plane": 1.54, "along b": 1.58, "along c": 1.59}, "birefringence_at_long_wavelengths": 0.053, "birefringence_at_589_nm": 0.054, "abbe_number": 82, "onset_of_direct_absorption_at_1_per_μm_eV": 6.78, "onset_above_band_gap_eV": 1.0, "onset_of_direct_absorption_at_10_per_μm_eV": 8.53, "direct_absorption_at_589_nm_per_μm": 0, "efficiency_of_an_ideal_solar_cell_0.5_μm_thick_by_direct_absorption_percent": 0.0}, "ground_state": {"method": "r²SCAN+U+rVV10", "program": "dft", "energy_above_hull_meV_per_atom": 0, "magnetic_order": "antiferromagnetic"}, "notes_on_the_results": {"notes": ["Every transition is moved up by 1.22 eV, which makes the least direct gap 5.81 eV, as in HSE06. The band gap in HSE06 is 5.78 eV, and without phonons nothing is absorbed between the two.", "The transition across r²SCAN+U+rVV10's least direct gap, at Γ, is forbidden or nearly so: its Kane energy 2|p|²/m is under 0.01 eV. The first transition at that point whose mean Kane energy is 1 eV or more lies 2.76 eV higher.", "Direct absorption that is under 1 per μm, but can still matter in a thick piece, begins at the least direct gap of 5.81 eV.", "Some polarisation reaches 1 per μm at 6.75 eV, but from 7.11 to 7.30 eV none does, and only at 7.59 eV do they all. The first polarisation lies along b and the last nearly perpendicular to the bc plane, 90° apart. In between, the strongest absorption falls back to 0.73 per μm, at 7.16 eV.", "Up to 13 eV, the mean ε₂, smoothed, has peaks of 1.5 at 10.0 eV and 2.8 at 12.4 eV.", "A weaker band lies below the main absorption, and the onset at 1 per μm may be either's."]}, "run_times": {"this_property": ["HSE06 single point with band energies (42 atoms, 12 k-points, bands at 5 k-points, spin-polarised): 63 s on 16 vCPUs (AMD EPYC).", "r²SCAN+U+rVV10 single point with independent-particle optics, 2 runs (42 atoms, 108 k-points, spin-polarised): 90 s (1 k-point for the optics, 77 empty bands) and 23 min (107 empty bands) on 16 vCPUs (AMD EPYC).", "Together these used 6.7 vCPU-hours."]}}